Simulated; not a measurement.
{"material": "amorphous SiO₂/largely crystalline HfO₂ with an oxide layer of 75% Nb and 25% Li", "family": "dipole layers between amorphous silica and largely crystalline hafnia", "design": {"dopant": "Li", "codopant": "Nb", "share": 75}, "added_cations_1e14_per_cm2": {"Li": 1.81, "Nb": 5.44}, "method": "Learned potentials made this structure. NEP89 quenched the two films, and PET-MAD relaxed them, and then, with every mass set to 25 u, melted the middle of the stack at 5000 K, held it at 3200 K for 4.5 ps, cooled it to 1400 K in 9 ps and then to 100 K, and relaxed it. r²SCAN at 500 eV (PAW, Γ point, dipole correction) then relaxed it for up to 12 steps, towards 0.12 eV/Å. Atoms tagged 0 stayed where the potentials put them, and those tagged 2 moved as one body. The undoped stacks' and crystalline oxides' values were calculated beforehand in the DFT code, with the same PAW files. A threshold shift is the vacuum step of a blank, which is the same stack with a layer of HfO₂, less this stack's.", "check_against_measurements": "This method missed its check: for six elements, differences between mean shifts were 0.32 V off, where 0.25 was allowed and predicting no change gives 0.44. That supports a large change's direction, and not its size. The other quantities are unchecked. No measured shift was compared for Li. No measured shift was compared for Nb.", "limits": "There is no silicon channel, gate metal or fixed charge, and the layer was put at the interface by hand. The potentials have no explicit long-range electrostatics. PET-MAD's energies favour large dipoles more than r²SCAN's do, so it probably exaggerates differences between layers. The slab's free faces can set its gap. The melt's height is fixed by an assumed volume for each oxide, which the added thickness mostly repeats.", "note": "This is one small glass. Its step scatters from glass to glass by 0.6 to 1.2 V, depending on the layer, so only the mean of many is a prediction. A state's shares are as the DFT code divides it among the atoms, and another division would give other shares.", "zero_of_the_shifts": "The blank only adds HfO₂ to HfO₂, which should shift nothing, yet its vacuum step lies 0.26 ± 0.05 V from that of the stack with no layer, for an unknown cause. So the zero of these shifts is unsure by about that much, and those from the blank were mostly more negative than the measured ones.", "threshold_shift_of_all_cells_V": {"mean": -0.38, "standard_error": 0.066, "cells": 128, "mean_from_the_stack_with_no_layer": -0.116}, "r2SCAN": {"vacuum_step_hafnia_less_silica_eV": -0.609, "slab_gap_eV": 3.422, "highest_filled_state_shares": {"O": 0.95, "Si": 0.0, "Hf": 0.05, "Nb": 0.0, "Li": 0.0}, "lowest_empty_state_shares": {"O": 0.31, "Si": 0.0, "Hf": 0.04, "Nb": 0.64, "Li": 0.0}, "threshold_shift_V": -1.319, "largest_force_left_eV_per_angstrom": 0.116, "dopants": {"Li": {"effective_coordination_number": 3.5, "oxygen_bond_angstrom": 2.035, "share_of_its_oxygens_on_Si": 0.25, "share_of_its_oxygens_on_Hf": 0.62}, "Nb": {"effective_coordination_number": 5.11, "oxygen_bond_angstrom": 1.943, "share_of_its_oxygens_on_Si": 0.15, "share_of_its_oxygens_on_Hf": 0.65}}, "Si_O_Si_bridges": 44, "oxygens_on_one_Si": 8, "O_O_bonds": 0}, "structure_from_the_learned_potentials": {"cell_angstrom": [10.5, 10.5, 29.0], "elements": "O O O O Si O O Si Si Si O O Si O O O O Si Si O O O O O Si Si O Si O O O O O Si Si Si O Si Si Si Si O O O O O O Si O O O O O O O O O O Si Si Si O O Si O O Si O O O Si O O O O O Hf O O Hf O O O O Hf O O O O O O O Hf O Hf O Hf O O Hf O O Hf Hf Hf Hf O Hf Hf O O Hf O O Hf O O O O O O Hf Hf O Hf O O O O O Hf Hf Hf O O Hf O Hf O O Hf O O O Nb O O O O O Nb Nb Li Nb O O Nb O O O O O O O Nb Li O O", "tags": "101101000001100010010001011001010111111110001101100101011110111010010001211112222122122111112211122211121112211212122121211121121212222212211222111111111111111111111111", "positions_angstrom": [[2.592, 6.72, 10.068], [8.428, 9.501, 7.35], [1.192, 2.728, 9.557], [0.562, 5.851, 13.432], [6.46, 1.243, 5.873], [8.797, 9.416, 11.859], [7.334, 5.438, 5.59], [0.918, 10.482, 6.387], [5.293, 10.36, 8.118], [8.407, 6.592, 6.049], [3.147, 2.494, 5.956], [5.248, 1.214, 11.904], [7.54, 9.456, 10.832], [2.041, 4.934, 5.926], [6.105, 4.55, 7.84], [6.341, 0.931, 7.466], [4.942, 10.341, 9.675], [0.314, 2.493, 8.2], [7.405, 8.448, 8.045], [1.872, 10.264, 9.938], [0.814, 1.424, 7.11], [8.409, 8.034, 5.218], [5.873, 8.886, 7.657], [4.761, 5.358, 9.999], [0.693, 5.272, 6.794], [4.939, 10.277, 11.286], [5.006, 5.561, 14.201], [3.574, 0.929, 6.001], [9.287, 2.164, 8.593], [5.207, 2.901, 9.911], [3.861, 0.274, 7.477], [3.494, 9.85, 11.883], [2.281, 0.068, 5.489], [0.704, 9.483, 9.158], [9.79, 0.116, 12.351], [10.371, 5.209, 12.128], [5.881, 3.596, 15.475], [1.078, 6.614, 9.582], [8.987, 1.045, 9.722], [5.745, 2.676, 11.466], [2.112, 0.106, 11.507], [7.872, 6.982, 7.541], [10.147, 10.115, 5.439], [5.003, 0.852, 5.203], [6.162, 9.275, 11.658], [0.383, 8.042, 9.745], [0.218, 3.897, 7.459], [4.851, 3.961, 14.251], [2.262, 1.718, 11.689], [9.927, 5.966, 6.023], [1.153, 6.205, 8.022], [3.775, 6.67, 12.3], [7.592, 0.254, 5.213], [0.821, 10.084, 12.351], [3.555, 4.084, 7.967], [7.532, 0.427, 10.055], [0.864, 3.96, 19.311], [3.202, 5.76, 18.172], [1.663, 3.086, 11.081], [6.264, 4.364, 6.208], [3.518, 5.759, 10.975], [9.843, 10.271, 9.335], [0.233, 5.704, 10.632], [4.898, 4.13, 8.88], [7.35, 2.755, 11.486], [6.743, 2.852, 5.758], [3.355, 4.049, 6.341], [2.689, 4.331, 11.206], [0.94, 9.397, 7.591], [4.732, 4.597, 5.653], [8.635, 9.6, 5.74], [7.599, 8.364, 9.655], [4.611, 9.474, 21.981], [1.255, 1.7, 17.712], [0.365, 3.573, 12.044], [8.596, 4.287, 20.085], [9.969, 4.264, 17.93], [7.38, 0.727, 23.741], [2.082, 9.472, 21.775], [0.84, 2.474, 23.363], [7.379, 7.73, 23.753], [8.2, 7.798, 20.168], [7.379, 4.223, 23.747], [4.936, 4.228, 23.79], [2.077, 9.928, 15.929], [4.936, 7.722, 23.792], [4.615, 2.476, 21.976], [6.014, 9.785, 16.624], [9.583, 4.919, 15.967], [3.625, 0.736, 16.454], [7.525, 7.392, 17.662], [8.542, 9.715, 18.091], [6.085, 2.475, 23.37], [9.858, 9.473, 21.984], [2.025, 2.357, 19.526], [0.826, 0.72, 19.958], [7.602, 2.5, 19.589], [4.938, 0.726, 23.792], [7.331, 5.983, 21.792], [6.083, 9.474, 23.373], [3.298, 4.058, 20.209], [7.323, 6.146, 15.065], [1.974, 9.413, 19.698], [0.834, 5.975, 23.366], [2.464, 2.446, 16.093], [4.233, 7.463, 18.317], [0.276, 8.759, 18.966], [3.497, 7.724, 22.261], [6.079, 5.975, 23.373], [0.219, 9.83, 16.755], [5.243, 3.632, 12.676], [8.744, 7.726, 22.274], [3.631, 2.852, 17.946], [7.329, 9.476, 21.788], [7.654, 6.03, 19.355], [4.614, 5.976, 21.973], [10.192, 4.228, 23.794], [5.611, 6.079, 19.02], [2.133, 7.728, 23.739], [5.439, 9.016, 19.085], [9.86, 5.978, 21.98], [7.295, 9.581, 19.651], [8.847, 2.842, 12.73], [9.118, 2.332, 18.148], [3.5, 4.226, 22.258], [0.508, 7.255, 16.311], [5.783, 8.172, 14.176], [2.086, 2.477, 21.775], [3.417, 0.616, 19.805], [2.133, 4.221, 23.732], [4.692, 0.213, 18.086], [3.502, 0.725, 22.258], [8.748, 4.226, 22.273], [10.193, 0.726, 23.792], [9.862, 2.478, 21.98], [0.838, 9.472, 23.365], [3.128, 7.79, 20.106], [8.75, 0.726, 22.27], [2.133, 0.722, 23.729], [5.938, 3.588, 19.517], [10.117, 0.533, 18.347], [2.084, 5.981, 21.779], [10.191, 7.723, 23.797], [7.335, 2.48, 21.786], [4.114, 7.238, 14.171], [9.672, 1.376, 11.186], [3.013, 9.193, 17.842], [8.238, 3.28, 14.493], [9.626, 6.24, 18.407], [9.281, 0.999, 13.556], [7.607, 4.524, 15.777], [6.663, 8.224, 15.938], [1.802, 5.631, 19.89], [9.503, 8.065, 17.401], [2.92, 8.68, 14.629], [8.566, 0.71, 20.17], [0.941, 5.727, 15.364], [2.694, 6.15, 15.117], [8.582, 8.465, 15.739], [8.81, 4.985, 12.389], [3.416, 3.371, 14.616], [7.714, 4.474, 17.699], [6.331, 0.976, 18.95], [1.29, 4.18, 16.504], [4.416, 4.388, 18.795], [7.307, 6.027, 13.169], [1.577, 1.084, 15.012], [4.924, 7.303, 16.417]]}, "structure_after_r2SCAN": {"cell_angstrom": [10.5, 10.5, 29.0], "elements": "O O O O Si O O Si Si Si O O Si O O O O Si Si O O O O O Si Si O Si O O O O O Si Si Si O Si Si Si Si O O O O O O Si O O O O O O O O O O Si Si Si O O Si O O Si O O O Si O O O O O Hf O O Hf O O O O Hf O O O O O O O Hf O Hf O Hf O O Hf O O Hf Hf Hf Hf O Hf Hf O O Hf O O Hf O O O O O O Hf Hf O Hf O O O O O Hf Hf Hf O O Hf O Hf O O Hf O O O Nb O O O O O Nb Nb Li Nb O O Nb O O O O O O O Nb Li O O", "tags": "101101000001100010010001011001010111111110001101100101011110111010010001211112222122122111112211122211121112211212122121211121121212222212211222111111111111111111111111", "positions_angstrom": [[2.579, 6.707, 10.08], [8.428, 9.501, 7.35], [1.234, 2.708, 9.522], [0.772, 5.812, 13.228], [6.46, 1.243, 5.873], [8.796, 9.437, 11.888], [7.334, 5.438, 5.59], [0.918, 10.482, 6.387], [5.293, 10.36, 8.118], [8.407, 6.592, 6.049], [3.147, 2.494, 5.956], [5.395, 1.152, 11.86], [7.571, 9.426, 10.821], [2.041, 4.934, 5.926], [6.105, 4.55, 7.84], [6.341, 0.931, 7.466], [4.922, 10.342, 9.657], [0.314, 2.493, 8.2], [7.405, 8.448, 8.045], [1.905, 10.24, 9.912], [0.814, 1.424, 7.11], [8.409, 8.034, 5.218], [5.873, 8.886, 7.657], [4.788, 5.373, 9.951], [0.693, 5.272, 6.794], [4.974, 10.243, 11.258], [5.381, 5.526, 13.931], [3.574, 0.929, 6.001], [9.287, 2.164, 8.593], [5.198, 2.886, 9.889], [3.861, 0.274, 7.477], [3.533, 9.853, 11.869], [2.281, 0.068, 5.489], [0.712, 9.475, 9.159], [9.835, 0.112, 12.36], [10.432, 5.155, 12.038], [5.846, 3.778, 15.648], [1.076, 6.608, 9.572], [8.987, 1.034, 9.711], [5.852, 2.616, 11.388], [2.149, 0.088, 11.478], [7.872, 6.982, 7.541], [10.147, 10.115, 5.439], [5.003, 0.852, 5.203], [6.165, 9.2, 11.574], [0.388, 8.036, 9.752], [0.218, 3.897, 7.459], [5.049, 3.975, 14.195], [2.32, 1.697, 11.639], [9.927, 5.966, 6.023], [1.153, 6.205, 8.022], [3.925, 6.642, 12.221], [7.592, 0.254, 5.213], [0.853, 10.049, 12.302], [3.555, 4.084, 7.967], [7.544, 0.38, 10.022], [1.179, 3.754, 19.013], [3.566, 5.552, 17.781], [1.727, 3.061, 11.032], [6.264, 4.364, 6.208], [3.554, 5.753, 10.939], [9.86, 10.273, 9.317], [0.197, 5.638, 10.525], [4.898, 4.13, 8.88], [7.458, 2.731, 11.26], [6.743, 2.852, 5.758], [3.355, 4.049, 6.341], [2.745, 4.308, 11.158], [0.94, 9.397, 7.591], [4.732, 4.597, 5.653], [8.635, 9.6, 5.74], [7.657, 8.334, 9.644], [4.982, 9.271, 21.593], [1.509, 1.604, 17.379], [0.418, 3.528, 11.972], [8.956, 4.074, 19.729], [10.287, 4.031, 17.623], [7.751, 0.524, 23.353], [2.454, 9.269, 21.387], [1.211, 2.271, 22.975], [7.751, 7.527, 23.365], [8.569, 7.616, 19.781], [7.751, 4.02, 23.359], [5.308, 4.025, 23.402], [2.363, 9.815, 15.641], [5.308, 7.519, 23.404], [4.987, 2.273, 21.588], [6.371, 9.693, 16.323], [9.801, 4.519, 15.575], [3.918, 0.598, 16.102], [7.841, 7.281, 17.372], [8.89, 9.55, 17.785], [6.456, 2.272, 22.982], [10.23, 9.27, 21.596], [2.385, 2.184, 19.193], [1.156, 0.492, 19.575], [7.872, 2.33, 19.239], [5.309, 0.524, 23.404], [7.702, 5.78, 21.404], [6.455, 9.271, 22.985], [3.683, 3.889, 19.791], [7.634, 6.108, 14.939], [2.296, 9.211, 19.331], [1.206, 5.772, 22.978], [2.729, 2.299, 15.806], [4.575, 7.286, 17.979], [0.619, 8.373, 18.677], [3.868, 7.521, 21.873], [6.451, 5.772, 22.985], [0.577, 9.653, 16.559], [5.443, 3.507, 12.657], [9.115, 7.523, 21.886], [3.928, 2.589, 17.631], [7.701, 9.273, 21.4], [7.957, 5.812, 19.063], [4.985, 5.773, 21.585], [10.564, 4.025, 23.406], [5.941, 5.912, 18.631], [2.504, 7.525, 23.351], [5.756, 8.845, 18.733], [10.231, 5.775, 21.592], [7.607, 9.392, 19.297], [8.86, 2.83, 12.622], [9.365, 2.167, 17.763], [3.871, 4.023, 21.87], [0.712, 7.045, 16.018], [6.188, 8.05, 13.89], [2.458, 2.274, 21.387], [3.74, 0.418, 19.474], [2.505, 4.018, 23.344], [5.013, 0.045, 17.723], [3.873, 0.522, 21.87], [9.119, 4.024, 21.885], [10.564, 0.523, 23.404], [10.234, 2.275, 21.592], [1.21, 9.269, 22.977], [3.478, 7.595, 19.726], [9.122, 0.523, 21.882], [2.504, 0.519, 23.341], [6.25, 3.475, 19.248], [10.39, 0.434, 18.026], [2.455, 5.778, 21.391], [10.562, 7.52, 23.409], [7.707, 2.277, 21.398], [4.461, 7.216, 14.055], [9.694, 1.342, 11.168], [3.334, 9.041, 17.498], [7.848, 3.121, 14.223], [9.897, 5.999, 18.06], [9.399, 1.045, 13.555], [7.833, 4.441, 15.569], [7.108, 8.148, 15.633], [2.217, 5.396, 19.512], [9.852, 7.867, 17.226], [3.186, 8.592, 14.351], [8.904, 0.542, 19.788], [1.278, 5.565, 15.1], [2.991, 6.055, 14.9], [8.944, 8.41, 15.454], [8.892, 4.94, 12.401], [3.558, 3.43, 14.402], [7.968, 4.296, 17.461], [6.628, 0.805, 18.634], [1.556, 4.053, 16.277], [4.788, 4.178, 18.314], [7.191, 6.042, 13.09], [1.842, 0.96, 14.705], [5.177, 7.273, 16.047]]}, "run_times": ["melt and quench of 2 cells with the learned potential PET-MAD, 64 runs (168 atoms): 2,368 to 6,025 s each on 4 vCPUs (AMD EPYC, Intel Xeon).", "r²SCAN relaxation, 128 runs (168 atoms): 86 to 1,017 s each on 16 vCPUs (AMD EPYC, Intel Xeon).", "HSE06 single point, 4 runs (168 atoms): 381 to 480 s each on 16 vCPUs (AMD EPYC)."]}